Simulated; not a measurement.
{"formula": "K2PuI4Br2", "space_group": "C2/m", "property": "magnetic ground state among collinear orders", "method": {"name": "r²SCAN+U (U = 1 eV on Pu)", "program": "dft", "known_error": "Our tests don't give its error for the magnetic order of a compound of Np or Pu, and it can choose the wrong order, or give one to a crystal that really has none."}, "notes": ["The moments are spins alone, and a site's is that within a sphere whose radius is about 0.4 of its atom's shortest bond.", "The values with spin–orbit coupling rest on a further run, with no atom moved and the spins started along c. All the others leave it out. A small change in an actinide's spin doesn't show that the coupling matters little.", "The moments on plutonium are the spins alone, without the orbital moment, which opposes the spin and is usually as large or larger. The real moments on plutonium, and their order, may be quite different, or they may vanish."], "caution": "Some of these results are doubtful; see the notes after them.", "values": {"magnetic_order": "antiferromagnetic", "kind_of_order_is_decided_in_this_method": true, "net_moment_μB_per_formula_unit": 0.0, "site_moments_μB": {"Pu": [4.18, -4.18], "I": [0.06, -0.06], "Br": [0.05, -0.05]}, "with_spin_orbit": {"sizes_of_spin_moments_μB": {"Pu": 3.97}}, "without_it_on_the_same_k_points": {"sizes_of_spin_moments_μB": {"Pu": 4.18}}, "list_of_orders": [{"order": "the ground state's order (spins opposed in half of the Pu–Pu pairs at 8.03 Å and half at 8.06 Å)", "energy_meV_per_magnetic_atom": -5.4}, {"order": "spins opposed in all of the Pu–Pu pairs at 8.03 Å and none at 8.06 Å", "energy_meV_per_magnetic_atom": -1.3}, {"order": "spins opposed in all of the Pu–Pu pairs at 8.03 Å and all at 8.06 Å", "energy_meV_per_magnetic_atom": -0.3}, {"order": "parallel spins", "energy_meV_per_magnetic_atom": 0}]}, "structure": {"cell": {"a": 13.873, "b": 8.219, "c": 8.359, "beta": 127.39}, "sites": [["K", "4i", 0.2484, 0, 0.7584], ["Pu", "2a", 0, 0, 0], ["I", "8j", 0.048, 0.2526, 0.3003], ["Br", "4i", 0.2396, 0, 0.1455]], "relaxed_in": "r²SCAN+U (U = 1 eV on Pu)", "starting_structure": "a calculated one from the Alexandria database"}, "ground_state": {"method": "r²SCAN+U", "program": "dft", "energy_above_hull_meV_per_atom": 64}, "notes_on_the_results": {"notes": ["By their coarse meshes of k-points, the list's energies can be several meV off.", "Spins are opposed in half of the Pu–Pu pairs at 8.03 Å and in half at 8.06 Å. The spins form alternating (1 1 −1) layers, 5.9 Å apart. With its spins parallel, the net moment is 4.00 μB per formula unit, which counts the spin outside the spheres too.", "This is the lowest state found from five collinear starts. The list's distances and energies, per Pu, are from rougher runs with fewer k-points, on the structure relaxed from parallel spins. With the full k-points, and relaxed only where that promised a gain, this state lies 5.2 meV per Pu below parallel spins. Relaxing this order promised next to no gain, so its structure is the one to which the parallel start relaxed. The list leaves out further states, from +1.1 up.", "The electrons with a U may settle in several states, and this is the lowest that a search found in this cell."]}}